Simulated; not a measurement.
{"formula": "BaSrSi4O4N4", "space_group": "P1", "property": "orbital make-up of the electronic states", "method": {"name": "r²SCAN, with Löwdin's projections of the states", "program": "our DFT code", "known_error": "In our tests on 61 crystals, our DFT code and VASP agreed within 0.05 eV on a centre and 1 point on a share nine times in ten, but another choice of orbitals often changes a share by 10 to 60% of itself, and typically moves a centre by 0.1 eV, or by 0.3 for an early metal's d and 0.7 for a metal's p."}, "notes": ["Our DFT code projects the states on free atoms' orbitals, made orthogonal by Löwdin's method, and our own script averages over energy, so counts and shares are approximate.", "A shell's centre is the mean energy of the middle 80% of its filled states, over all its element's atoms, and its marks are the means around their 10% and 90% points. Its count includes its share of the bonds, so a formally empty shell has one too.", "What a shell has below the lowest energy that is counted, as in the 2s bands of N, O and F, is left out, so its count can be short.", "Energies are from the valence-band top, and states are counted down to −12 eV, or −17 for Ba 5p. A shell may have gaps between its marks, so its centre is a mean and needn't be a level. Weight in a distant band can pull a mark far out, and the centre too.", "The shares of the highest filled and the lowest empty state are means over any states that are degenerate with them. Those within 0.3 eV can differ, since a flatter band nearby can outweigh that state.", "The rest of the states lies in shells that aren't named, such as most elements' outer s, or in no orbital, as between the atoms. At the lowest empty state it is so large that the named shells are a poor description. Most metals' empty p shells aren't projected on, so their neighbours' counts and shares take in part of that weight.", "The empty d shells of Ba and Sr are projected on for the shares, and not for the counts.", "The d shells of Ba and Sr are wide enough to take in part of the neighbours' states, so their weight in the filled states can be too high.", "These states are calculated without spin–orbit coupling, which would split Ba 5p.", "The remaining notes are on the crystal's structure and ground state.", "The gap in r²SCAN is typically 20 to 30% too narrow, by our tests."], "values": {"filled_shells": {"Ba 5p": {"electrons_per_atom": 5.9, "centre_eV": -11.05, "lower_mark_eV": -11.4, "upper_mark_eV": -9.9}, "Si 3p": {"electrons_per_atom": 1.1, "centre_eV": -4.5, "lower_mark_eV": -7.2, "upper_mark_eV": -2.3}, "O 2p": {"electrons_per_atom": 5.2, "centre_eV": -2.37, "lower_mark_eV": -4.5, "upper_mark_eV": -1.0}, "N 2p": {"electrons_per_atom": 4.6, "centre_eV": -3.5, "lower_mark_eV": -7.4, "upper_mark_eV": -0.6}}, "shares_within_0.3_eV_of_the_valence_band_top_percent": {"N 2p": 71, "O 2p": 23, "Si 3p": 1, "Ba 5d": 1, "Sr 4d": 1, "the rest": 3}, "shares_within_0.3_eV_of_the_conduction_band_bottom_percent": {"Ba 5d": 72, "Sr 4d": 9, "O 2p": 4, "Si 3p": 3, "N 2p": 1, "the rest": 11}, "shares_of_the_highest_filled_state_percent": {"N 2p": 75, "O 2p": 19, "Si 3p": 1, "Ba 5d": 1, "the rest": 4}, "shares_of_the_lowest_empty_state_percent": {"Ba 5d": 7, "Sr 4d": 3, "Si 3p": 1, "N 2p": 1, "O 2p": 1, "the rest": 88}}, "structure": {"cell": {"a": 7.294, "b": 7.283, "c": 7.281, "alpha": 82.16, "beta": 80.98, "gamma": 81.03}, "sites": [["Ba", "1a", 0, 0, 0], ["Ba", "1a", 0.1111, 0.9918, 0.474], ["Sr", "1a", 0.1237, 0.47, 0.9653], ["Sr", "1a", 0.9845, 0.5264, 0.5078], ["Si", "1a", 0.4462, 0.6519, 0.2044], ["Si", "1a", 0.4553, 0.1535, 0.7071], ["Si", "1a", 0.4552, 0.5555, 0.606], ["Si", "1a", 0.4639, 0.0611, 0.1043], ["Si", "1a", 0.6446, 0.878, 0.4262], ["Si", "1a", 0.656, 0.3803, 0.9258], ["Si", "1a", 0.6578, 0.7761, 0.8298], ["Si", "1a", 0.661, 0.2815, 0.3327], ["O", "1a", 0.2266, 0.668, 0.1828], ["O", "1a", 0.2336, 0.1782, 0.6967], ["O", "1a", 0.2369, 0.6387, 0.6439], ["O", "1a", 0.2502, 0.1606, 0.1336], ["O", "1a", 0.8608, 0.8371, 0.3371], ["O", "1a", 0.8718, 0.3526, 0.8314], ["O", "1a", 0.8796, 0.3053, 0.3195], ["O", "1a", 0.8802, 0.7854, 0.7993], ["N", "1a", 0.493, 0.8643, 0.2671], ["N", "1a", 0.5046, 0.3628, 0.768], ["N", "1a", 0.5114, 0.4837, 0.384], ["N", "1a", 0.5216, 0.9839, 0.8848], ["N", "1a", 0.5946, 0.1, 0.4995], ["N", "1a", 0.5939, 0.5999, 1.0015], ["N", "1a", 0.601, 0.7184, 0.6216], ["N", "1a", 0.6201, 0.2155, 0.1205]], "relaxed_in": "r²SCAN", "starting_structure": "a calculated one from the Alexandria database"}, "ground_state": {"method": "r²SCAN", "program": "our DFT code", "energy_above_hull_meV_per_atom": 2, "magnetic_order": "none"}, "notes_on_the_results": {"notes": ["The highest energy at which Ba 5p holds most of the states is −10.62 eV, and the next band begins 2.15 eV above that."]}, "run_times": {"this_property": ["Our DFT code, r²SCAN single point with density of states, 2 runs (28 atoms, 4×4×4 k-mesh, 8×8×8 k-mesh for the density of states): 2.3 to 2.8 min each on 16 vCPUs (AMD EPYC).", "Of these, the runs added for the analysis of the shells (methods run: r²SCAN) used 45 vCPU-minutes.", "Of these, the runs added for the analysis of the band edges (methods run: r²SCAN) used 37 vCPU-minutes.", "A calculation may also rest on runs that weren't added for it."]}}